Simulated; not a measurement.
{"formula": "Sn2P2S6", "space_group": "P2_1/c", "property": "relaxed structure and ground state", "method": {"name": "revPBE+D3", "program": "dft", "in_general": "The crystal is relaxed with density functional theory in a plane-wave PAW code, using revPBE+D3, with spin. That is revPBE, a GGA functional, with the D3(BJ) correction for dispersion forces. DFT starts from a learned potential's guess (PET-MAD or PET-OMat) where that lies near the starting structure, and from the starting structure too where the guess goes far. A few collinear magnetic orders are tried wherever a moment survives, and the relaxation keeps the starting symmetry unless such an order lowers it. All this is at 0 K, for perfectly ordered crystals, without zero-point energy, spin–orbit coupling or a Hubbard U."}, "notes": ["Its formula, as written here, counts as 2 formula units."], "structure": {"cell": {"a": 6.437, "b": 7.276, "c": 11.035, "beta": 124.23}, "sites": [["Sn", "4e", 0.2148, 0.1157, 0.2541], ["P", "4e", 0.1323, 0.6114, 0.0669], ["S", "4e", 0.1014, 0.1911, 0.9436], ["S", "4e", 0.2921, 0.6963, 0.961], ["S", "4e", 0.3774, 0.0005, 0.7673]], "relaxed_in": "revPBE+D3", "starting_structure": "a measured one from the Crystallography Open Database", "before_relaxation": {"space_group": "Pc", "cell": {"a": 6.513, "b": 7.488, "c": 11.31, "beta": 124}, "sites": [["Sn", "2a", 0, 0.1144, 0], ["Sn", "2a", 0.4363, 0.3755, 0.5009], ["P", "2a", 0.0682, 0.3608, 0.6566], ["P", "2a", 0.322, 0.1447, 0.7904], ["S", "2a", 0.0979, 0.052, 0.278], ["S", "2a", 0.2975, 0.4483, 0.1672], ["S", "2a", 0.4813, 0.0633, 0.6877], ["S", "2a", 0.5606, 0.2437, 0.9879], ["S", "2a", 0.8361, 0.2511, 0.4628], ["S", "2a", 0.8992, 0.4462, 0.7518]]}}, "values": {"volume_Å3_per_atom": 21.37, "density_g_per_cm3": 3.82, "formation_energy_eV_per_atom": -0.422, "band_gap_eV": 1.45, "least_direct_gap_eV": 1.68, "magnetic_order": "none"}, "measured": ["The calculation began from the structure of COD 7222638 (Zeitschrift für Naturforschung B 29, 312, 1974)."], "notes_on_the_results": {"notes": ["Relaxed Sn₂P₂S₆ (its formula unit is taken as SnPS₃): space group P2_1/c, 20 atoms in the primitive cell, 21.37 Å³ per atom, 3.82 g/cm³", "The crystal began in space group Pc with 20 atoms in the primitive cell, and ended within 0.03 Å of this higher symmetry.", "Neighbours: Sn has 8 S at 2.89 to 3.12 Å. P has 3 S (1 at 2.03 and 2 at 2.04 Å) and 1 P at 2.21 Å. S1 has 1 P at 2.04 Å and 3 Sn (1 at 2.93, 1 at 2.98 and 1 at 3.12 Å). S2 has 1 P at 2.04 Å and 3 Sn (1 at 3.01, 1 at 3.05 and 1 at 3.07 Å). S3 has 1 P at 2.03 Å and 2 Sn at 2.89 and 2.96 Å. The shortest Sn–P distance is 3.50 Å.", "DFT ends in this structure both from the starting structure and from a learned potential's guess.", "Formation energy: −0.422 eV per atom, from white Sn (space group I4_1/amd; revPBE+D3 puts this form 96 meV per atom lower than grey Sn), black P (space group Cmce; measured enthalpies usually start from red P or else from white P, which lies higher) and orthorhombic S₈ (space group Fddd).", "Magnetism: no moments survive from a start with parallel spins.", "Band gap (revPBE+D3): 1.45 eV, indirect, from a point near k = (0, 0.33, 0) to a point near k = (0.42, 0, −0.69). The least direct gap is 1.68 eV, at a point near k = (0.43, 0, −0.67). Here k is in the reciprocal axes of the conventional cell."]}, "run_times": {"this_calculation": ["revPBE+D3 single point, 2 runs (20 atoms, 24 k-points, spin-polarised): 20 to 25 s each on 4 vCPUs (Intel Xeon).", "revPBE+D3 relaxation, 2 runs (20 atoms): 7 s (96 k-points, 2 steps) and 10 s (24 k-points, 10 steps) on 16 vCPUs (AMD EPYC).", "revPBE+D3 relaxation, 2 runs (20 atoms): 24 s (18 k-points, 7 steps) and 33 s (24 k-points, 8 steps) on 4 vCPUs (Intel Xeon).", "revPBE+D3 single point with band energies (20 atoms, 24 k-points, bands at 80 k-points): 17 s on 16 vCPUs (Intel Xeon).", "revPBE+D3 single point with band energies, 3 runs (20 atoms, 24 k-points): from 10 s (bands at 11 k-points) to 14 s (bands at 30 k-points) on 4 vCPUs (Intel Xeon), summing to 35 s.", "s-dftd3, D3 dispersion energies at several volumes (20 atoms): 1 s on 4 vCPUs (Intel Xeon).", "Together these used 18 vCPU-minutes."]}}